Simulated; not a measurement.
{"material": "GaN with Sc on 25% of the cation sites, as a (0001) film at -3% biaxial strain", "series": ["GaN with n Sc on cation sites, in a cell of 48 formula units, as a film at -3% strain: the number n changes", "GaN with 12 Sc on cation sites, in a cell of 48 formula units, as a film: the strain changes"], "method": "Plane-wave PAW DFT in our DFT code, with static nuclei, in a neutral periodic cell of 48 formula units, Ga36Sc12N48. Structures were searched with the learned potential PET-MAD, which also proposed the steps, and relaxed on r²SCAN+rVV10's forces at the k-point (¼, ¼, ¼). Values in r²SCAN, PBEsol and LDA are each relaxed again in that functional, on its own lattice, and HSE06's are single points on the r²SCAN+rVV10 structures. Energies, gaps and charges are taken on four k-points that include Γ, after a search for lower electronic states, which also tries spin in the main method, and in the others if the gap is narrow. A gap is between the last filled and the first empty level there, a defect's included. The smooth cutoff is centred at 570 eV, or 510 eV in HSE06. The film is a bulk cell with no surfaces, whose plane is held at this strain from the same composition's stress-free wurtzite phase (positive is tensile). Its height is free. The cations are in one fixed quasi-random arrangement. Coordinations are Hoppe's effective ones, with their weighted bond lengths. The dopants' and vacancies' sites aren't searched again in the reversed state, so it can differ in energy. Uniform reversal is a climbing elastic band on which the columns of atoms along c are held in step. The atoms are otherwise free. A barrier is its top over the starting state. That top wasn't tested for a second unstable direction, so a lower way may lie beside it. The polarisation is half the charge that a reversal moves along c, by Berry phases. Those phases, and the images' and the reversed state's energies, are at (¼, ¼, ¼). The steepest slope is the field along c at which the band's own path would run downhill throughout. Nothing is relaxed in a field, so it only estimates the intrinsic coercive field. Real films switch by nuclei and moving walls, at lower fields. The free path holds no atoms, and its barrier depends on the cell's size. It was searched with PET-MAD, on which its way between the saddles rests. The other methods have only the saddle that is highest in the main one.", "known_errors": ["The checks against measurements give mean differences, for r²SCAN+rVV10 unless another method is named. Our marks were set beforehand. A value's is in brackets, and changes between compositions or stresses have to be within 50% of their size, with 80% going the right way.", "The polarisation, against the remanent one of AlScN, AlBN, AlYN, AlGdN, GaScN and ZnMgO films: 7% off on 15 values (mark 10%); the changes are 37% off; 6 of 6 go the right way. This met our marks.", "The steepest slope of a uniform reversal's energy against its polarisation, in stress-free cells, against alloy films' coercive fields: 4.0 times as large on 9 values (mark 50%). This missed our marks. In clamped AlScN it's 6 times. Films switch by nuclei and moving walls.", "That slope's relative changes, against those of coercive fields: the changes are 39% off; 12 of 14 go the right way. This met our marks.", "Barriers have no measured values. Other dopants weren't checked, nor the effects of vacancies.", "VASP's r²SCAN+rVV10 differs by 1% on 6 barriers (of 228 meV per formula unit on average).", "In undoped crystals, on 24 barriers (of 409 meV per formula unit on average), the differences from the RPA are 3% for r²SCAN+rVV10, 4% for r²SCAN, 8% for PBEsol, 4% for LDA and 2% for HSE06.", "The free path is searched twice, the second time harder, and the lower sound one is kept. ", "Our DFT code warns that the Berry phases' mesh is coarse, but 2×2×4 k-points changed 7 polarisations by 0.2% at most.", "Another quasi-random arrangement of the dopants changed 12 uniform barriers by 4% on average, and 19 meV per formula unit at most."], "starting_state": {"r²SCAN+rVV10": {"a_A": 3.169, "c_A": 5.326, "c_over_a": 1.681, "mean_u": 0.3721, "least_and_most_buckling_of_a_column_A": [0.56, 0.73], "volume_per_cation_site_A3": 23.16, "by_element": {"Ga": {"coordination": 4.0, "bond_A": 1.931, "bader_charge_e": 1.66}, "Sc": {"coordination": 4.0, "bond_A": 2.049, "bader_charge_e": 1.88}, "N": {"coordination": 3.9, "bond_A": 1.954, "bader_charge_e": -1.71}}, "mean_stress_in_the_plane_GPa": -11.1}, "gap_eV": {"r²SCAN+rVV10": 3.04, "HSE06": 3.9}}, "uniform_reversal": {"by the layered hexagonal structure": {"motion": "Each buckled layer flattens, and buckles the other way.", "barrier_meV_per_formula_unit": {"r²SCAN+rVV10": 563.6, "r²SCAN": 545.4, "PBEsol": 532.6, "LDA": 560.3, "HSE06": 555.5}, "polarisation_uC_per_cm2": {"r²SCAN+rVV10": 135.7, "r²SCAN": 135.0, "PBEsol": 135.6, "LDA": 138.4}, "steepest_slope_as_a_field_there_and_back_MV_per_cm": {"r²SCAN+rVV10": [45.5, 47.2], "r²SCAN": [45.5, 46.9], "PBEsol": [43.3, 45.0], "LDA": [46.0, 47.8]}, "reversed_state's_energy_meV_per_formula_unit": {"r²SCAN+rVV10": 1.4, "r²SCAN": 1.4, "PBEsol": 1.0, "LDA": 1.1}, "r²SCAN+rVV10": {"anions'_mean_travel_against_the_cations_A": 1.364, "effective_charge_of_an_anion_over_that_travel_e": -2.88, "images": {"charge_switched_uC_per_cm2": [0.0, 1.4, 8.4, 29.9, 60.4, 96.5, 136.7, 177.7, 213.4, 242.9, 263.8, 270.4, 271.3], "energy_meV_per_formula_unit": [0.0, 7.2, 49.1, 180.4, 365.2, 513.3, 563.9, 513.3, 364.7, 178.7, 46.3, 7.8, 1.4], "largest_force_left_eV_per_A": 0.06}}, "top": {"r²SCAN+rVV10": {"a_A": 3.169, "c_A": 5.488, "c_over_a": 1.732, "mean_u": 0.4998, "least_and_most_buckling_of_a_column_A": [0.0, 0.01], "volume_per_cation_site_A3": 23.87, "by_element": {"Ga": {"coordination": 3.1, "bond_A": 1.831, "bader_charge_e": 1.64}, "Sc": {"coordination": 3.9, "bond_A": 2.031, "bader_charge_e": 1.89}, "N": {"coordination": 3.1, "bond_A": 1.865, "bader_charge_e": -1.7}}, "mean_stress_in_the_plane_GPa": -24.5}, "gap_eV": {"r²SCAN+rVV10": 2.34, "HSE06": 3.09}}}}, "lowest_free_path_found": {"search": "PET-MAD relaxed 10 paths, towards 1 reversed state. The one that was kept, by its r²SCAN+rVV10 top, began as the route by the layered hexagonal structure, taken by single columns. It has 20 high summits in PET-MAD, of which r²SCAN+rVV10 refined 1.", "barrier_meV_per_formula_unit": {"r²SCAN+rVV10": 108.8, "r²SCAN": 101.9, "PBEsol": 100.5, "LDA": 107.8, "HSE06": 98.8}, "r²SCAN+rVV10": {"barrier_eV_per_cell": 5.22, "barrier_over_the_lowest_uniform_one": 0.19, "columns_at_the_top": {"under a fifth of the way": 7, "on their way": 1, "over four fifths of the way": 16}}, "top": {"r²SCAN+rVV10": {"a_A": 3.169, "c_A": 5.456, "c_over_a": 1.722, "mean_u": 0.5484, "least_and_most_buckling_of_a_column_A": [-0.79, 0.77], "volume_per_cation_site_A3": 23.73, "by_element": {"Ga": {"coordination": 3.9, "bond_A": 1.923, "bader_charge_e": 1.66}, "Sc": {"coordination": 4.0, "bond_A": 2.045, "bader_charge_e": 1.88}, "N": {"coordination": 3.8, "bond_A": 1.946, "bader_charge_e": -1.71}}, "mean_stress_in_the_plane_GPa": -11.9}, "gap_eV": {"r²SCAN+rVV10": 2.84, "HSE06": 3.67}}}, "changes": {"from": "GaN with Sc on 25% of the cation sites, as a (0001) film at 0% biaxial strain", "the barrier to uniform reversal by the layered hexagonal structure, in meV per formula unit": {"r²SCAN+rVV10": 178.5, "r²SCAN": 159.8, "PBEsol": 169.7, "LDA": 183.7, "HSE06": 163.4, "methods_agree_on_the_sign": "yes"}, "the barrier on the lowest free path found, in meV per formula unit": {"r²SCAN+rVV10": 11.7, "r²SCAN": 9.9, "PBEsol": 10.3, "LDA": 11.6, "HSE06": 8.7, "methods_agree_on_the_sign": "yes"}, "the polarisation that reverses by the layered hexagonal structure, in μC/cm²": {"r²SCAN+rVV10": 14.4, "r²SCAN": 13.9, "PBEsol": 14.1, "LDA": 14.8, "methods_agree_on_the_sign": "yes"}}, "r²SCAN+rVV10_structure_at_the_top_by_the_layered_hexagonal_structure": {"cell_A": [[9.507, 0.0, 0.0], [0.0, 10.978, 0.0], [0.0, 0.0, 10.977]], "fractional_positions": {"Ga": "0.9994 0.0111 0.9660; 0.1543 0.2569 0.9149; 0.0017 0.1663 0.2252; 0.1715 0.4115 0.2614; 0.9989 0.9978 0.4554; 0.1614 0.2467 0.5029; 0.9831 0.1672 0.6784; 0.1549 0.4247 0.6856; 0.0089 0.4891 0.0082; 0.0052 0.6722 0.1948; 0.1638 0.9210 0.2095; 0.9930 0.5029 0.4458; 0.1529 0.7561 0.4800; 0.9907 0.6658 0.7624; 0.1570 0.9194 0.7344; 0.3272 0.1762 0.2067; 0.4953 0.4050 0.2230; 0.5104 0.2473 0.4832; 0.3315 0.4957 0.9729; 0.4995 0.7393 0.9588; 0.5039 0.9210 0.2107; 0.5092 0.7514 0.4955; 0.5061 0.9126 0.7204; 0.8373 0.2550 0.9758; 0.6658 0.1602 0.1703; 0.6673 0.0003 0.4670; 0.8274 0.2450 0.4320; 0.6770 0.1665 0.7393; 0.8405 0.4169 0.7206; 0.6674 0.5042 0.9902; 0.8338 0.7484 0.9927; 0.8343 0.9207 0.2233; 0.6746 0.4983 0.4652; 0.8336 0.7478 0.4418; 0.6851 0.6682 0.7232; 0.8376 0.9146 0.6931", "Sc": "0.1659 0.7567 0.9782; 0.3406 0.0080 0.9913; 0.4948 0.2563 0.9481; 0.3407 0.0019 0.4397; 0.3320 0.1587 0.7147; 0.5114 0.4252 0.7276; 0.3201 0.6693 0.2669; 0.3417 0.4914 0.4859; 0.3218 0.6790 0.6987; 0.6764 0.9855 0.9452; 0.8327 0.4145 0.2151; 0.6550 0.6717 0.2256", "N": "0.9979 0.0032 0.2393; 0.1622 0.2516 0.2182; 0.9941 0.1654 0.4739; 0.1506 0.4110 0.4688; 0.0025 0.0007 0.6818; 0.1478 0.2568 0.6996; 0.9902 0.1714 0.9295; 0.1716 0.4094 0.9782; 0.0195 0.5060 0.2164; 0.1680 0.7564 0.1839; 0.9975 0.6645 0.4702; 0.1612 0.9119 0.4313; 0.0004 0.5022 0.7374; 0.1516 0.7581 0.7740; 0.9894 0.6536 0.9867; 0.1591 0.9377 0.0124; 0.3382 0.0096 0.2257; 0.4956 0.2457 0.1766; 0.3379 0.1763 0.5016; 0.5283 0.4085 0.5181; 0.3293 0.9788 0.7058; 0.5117 0.2450 0.7538; 0.3147 0.1676 0.9196; 0.5027 0.4353 0.9317; 0.3436 0.4852 0.2784; 0.4858 0.7688 0.2593; 0.3263 0.6788 0.4837; 0.5099 0.9184 0.5044; 0.3240 0.5012 0.6804; 0.5185 0.7429 0.6948; 0.3393 0.6577 0.9820; 0.4908 0.9001 0.9265; 0.6695 0.9909 0.1716; 0.8277 0.2338 0.2280; 0.6596 0.1605 0.4312; 0.8322 0.4147 0.4254; 0.6771 0.9992 0.7404; 0.8211 0.2573 0.6797; 0.6768 0.1661 0.9777; 0.8344 0.4156 0.0101; 0.6478 0.4939 0.1933; 0.8444 0.7549 0.2381; 0.6634 0.6614 0.4382; 0.8299 0.9144 0.4706; 0.6925 0.5102 0.7621; 0.8442 0.7498 0.6961; 0.6653 0.6738 0.0105; 0.8590 0.9032 0.9456"}}, "run_times": ["one route's r²SCAN+rVV10 relaxations and elastic bands in our DFT code, with starts and steps from PET-MAD (96 atoms): 821 s on 8 vCPUs (AMD EPYC).", "a search for paths with PET-MAD, and its r²SCAN+rVV10 saddles in our DFT code, 2 runs (96 atoms): 6,652 to 8,254 s each on 8 vCPUs (AMD EPYC, Intel Xeon).", "r²SCAN+rVV10 single points in our DFT code, with a search for lower electronic states and Bader charges (96 atoms): 704 s on 8 vCPUs (AMD EPYC).", "the phases, bands and saddle relaxed again in r²SCAN, in our DFT code, with steps from PET-MAD (96 atoms): 1,304 s on 8 vCPUs (AMD EPYC).", "r²SCAN single points in our DFT code, with a search for lower electronic states (96 atoms): 367 s on 8 vCPUs (Intel Xeon).", "the phases, bands and saddle relaxed again in PBEsol, in our DFT code, with steps from PET-MAD (96 atoms): 1,057 s on 8 vCPUs (Intel Xeon).", "PBEsol single points in our DFT code, with a search for lower electronic states (96 atoms): 85 s on 8 vCPUs (Intel Xeon).", "the phases, bands and saddle relaxed again in LDA, in our DFT code, with steps from PET-MAD (96 atoms): 519 s on 8 vCPUs (AMD EPYC).", "LDA single points in our DFT code, with a search for lower electronic states (96 atoms): 65 s on 8 vCPUs (AMD EPYC).", "HSE06 single points in our DFT code, with a search for lower electronic states (96 atoms): 1,638 s on 16 vCPUs (Intel Xeon).", "r²SCAN+rVV10 single points in our DFT code, with a search for lower electronic states and Berry phases (96 atoms): 1,056 s on 8 vCPUs (Intel Xeon).", "r²SCAN single points in our DFT code, with a search for lower electronic states and Berry phases (96 atoms): 578 s on 8 vCPUs (Intel Xeon).", "PBEsol single points in our DFT code, with a search for lower electronic states and Berry phases (96 atoms): 173 s on 8 vCPUs (Intel Xeon).", "LDA single points in our DFT code, with a search for lower electronic states and Berry phases (96 atoms): 131 s on 8 vCPUs (AMD EPYC)."]}